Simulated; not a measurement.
{"subject": "Diffusion of one Hf adatom on Al(100)", "series": ["Adatoms on Al(100), in which the adatom changes", "Hf adatoms on metals' fcc (100) faces, in which the substrate's metal changes"], "substrate": "The cell has Al₈₀ and one adatom, in 11.28 × 11.28 Å at 90°, and is 23.5 Å high. It was cut from the fcc crystal (a = 3.990 Å in r²SCAN+rVV10), with close-packed rows along x, and its lowest 32 atoms are held. The clean slab was relaxed in each semilocal method, also from one random shake, which found nothing lower by over 0.02 eV. No other reconstruction was tried, whatever the real face does.", "method": {"r²SCAN+rVV10": "Plane-wave PAW in the DFT code, with a cutoff of 450 eV (the middle of a smooth one), 3 × 3 k-points centred on Γ, Gaussian smearing of 0.15 eV extrapolated to zero, and a dipole correction. Sites and saddles were run without spin, unless a test of each found a lower magnetic state. Each site and saddle is converged to 0.03 eV/Å on DFT's own forces, and each saddle's DFT curvature along its path is negative or nearly zero, unless a doubt says otherwise. Forces had an SCF tolerance of 1e-6 eV an atom, which is looser than the default. Each energy had the default, and the program's search for lower electronic states.", "PBEsol": "Converged in the same way at its own lattice constant (+0.6%), with a cutoff of 420 eV. Its points began at r²SCAN+rVV10's, and it had no search of its own for other sites or paths.", "RPBE": "Converged in the same way at its own lattice constant (+1.9%), with a cutoff of 420 eV. Its points began at r²SCAN+rVV10's, and it had no search of its own for other sites or paths.", "search": "The learned potential PET-MAD-S v1.6.0, corrected to this case's 14 r²SCAN+rVV10 points, proposed the structures. From 4 unlike places it found 2 sites and traced 1 path between sites, and 2 exchanges with one surface atom, of which DFT followed the lowest if it came within about 0.6 eV of the hops. Every energy here is DFT's, but which sites a saddle joins, and the stability of each point in other directions, rest on that corrected potential.", "left_out": "The energies have no zero-point or thermal part, and no spin–orbit coupling. The cell is neutral, and the surface has no defects but those named."}, "known_errors": ["Against 87 measured barriers on flat faces, mostly of metals, r²SCAN+rVV10's median error is 26% (0.08 eV), more often too high than too low, which misses our mark of 20%. Between cases that share an adatom or a substrate and differ by over 0.1 eV, it has the right order in 169 of 186 pairs, with a mean error of 47% of the mean difference. The measurements have errors too, and those of different laboratories sometimes differ severalfold. On the 67 that all three have, the median errors are 25% in r²SCAN+rVV10, 26% in PBEsol and 19% in RPBE.", "Against 26 measured adsorption energies of metal atoms, nearly all on metals, r²SCAN+rVV10's median error is 26% (0.53 eV; always guessing the measured median gives 15%), and it binds too strongly in 21. That misses our mark of 10%.", "A harder search from other starts, begun on another potential, was made for 24 random cases of this sort. It changed none of 31 barriers by over 0.03 eV, and 2 more had a value in only one of the searches. Rearranged structures are only met by chance, and it met one over 0.1 eV below the usual search's lowest in 1 of those cases. In one its lowest site was 1.6 eV (20%) higher.", "In 15 random cases on flat metals, two more layers with a finer k-mesh and more vacuum changed barriers by a mean of 0.01 eV (2% of their mean size) and at most 0.03 eV, and adsorption energies by a mean of 0.04 eV (1% or less of their mean size) and at most 0.14 eV. In 1 case the larger cell gave no barrier. In one more the two cells' lowest sites were unlike structures, 2.8 eV apart.", "In 11 random cases on flat metals, a wider cell changed barriers by a mean of 0.01 eV (3% of their mean size) and at most 0.07 eV, and adsorption energies by a mean of 0.04 eV (1% of their mean size) and at most 0.11 eV. In one more the two cells' lowest sites were unlike structures, 1.1 eV apart."], "meanings": "An adsorption energy is from the clean slab and the free atom, and is negative where the atom binds. A barrier for hopping is the highest saddle on the lowest route that was found from the adatom's lowest site to a copy of it, less that site's energy. A structure counts as rearranged, and not as a site, if an atom of the slab has left its place, or if the adatom lies over 2 Å below where it would touch the slab from above (by covalent radii). In an exchange the adatom takes a surface atom's place, and that atom becomes the adatom. Its barrier also counts from the lowest site.", "energies_eV": {"barrier for hopping, in the easiest direction": {"r²SCAN+rVV10": 0.805, "PBEsol": 0.713, "RPBE": 0.715}, "barrier for exchange with a surface atom": {"r²SCAN+rVV10": 0.244, "PBEsol": 0.163, "RPBE": 0.146}, "adsorption energy": {"r²SCAN+rVV10": -4.638, "PBEsol": -5.214, "RPBE": -4.331}, "energy after an exchange, from the adatom's lowest site": {"r²SCAN+rVV10": -1.844}}, "agreement_between_methods": ["The barrier for hopping spans 0.092 eV among these 3 methods, or 12% of their mean size.", "The adsorption energy spans 0.883 eV among these 3 methods, or 19% of their mean size.", "Of the easiest hop and exchange, exchange is lower in r²SCAN+rVV10, PBEsol and RPBE.", "They agree on the sign of each energy that more than one of them gives."], "rates_per_second": {"about": "At 25, 100, 250 and 400 °C, for crossing one copy of that saddle from the site that its barrier counts from, by transition-state theory with no tunnelling or recrossing. Every method takes r²SCAN+rVV10's prefactors, which treat the adatom alone, on a held slab, as a quantum harmonic oscillator. The prefactors haven't been checked against measurements, and an error of 0.1 eV in a barrier changes a rate 49-fold at 25 °C and 5.6-fold at 400 °C.", "hopping, in the easiest direction": {"prefactor": "2.5e12, 2.5e12, 2.5e12, 2.5e12 (from vibrations of 3.1, 3.1 and 3.3 THz at the site, and 3.4 and 3.9 THz across the saddle)", "r²SCAN+rVV10": "6.2e-2, 3.4e1, 4.4e4, 2.4e6", "PBEsol": "2.2e0, 5.9e2, 3.4e5, 1.2e7", "RPBE": "2.1e0, 5.6e2, 3.3e5, 1.1e7", "fastest_over_slowest": "36, 17, 7.7, 4.9"}, "exchange with a surface atom": {"prefactor": "2.5e12, 2.5e12, 2.5e12, 2.5e12 (assumed to be that for hopping in the easiest direction, so these rates may be tenfold off or more)", "note": "The barrier is under 3 kT from 400 °C in PBEsol and RPBE. The motion is then no longer by separate hops, and the rate is only a scale.", "r²SCAN+rVV10": "1.9e8, 1.3e9, 1.1e10, 3.7e10", "PBEsol": "4.4e9, 1.6e10, 6.8e10, 1.5e11", "RPBE": "8.6e9, 2.7e10, 9.9e10, 2.0e11", "fastest_over_slowest": "45, 21, 8.8, 5.4"}}, "routes_in_r²SCAN+rVV10": {"barrier for hopping, in the easiest direction": "Routes of this height span the whole plane. On the corrected potential one of them has 1 move, of 2.8 Å, and advances by (0.0, -2.8) Å.", "barrier for exchange with a surface atom": "On the corrected potential the Al atom that is pushed out ends 4.2 Å from where the adatom was."}, "sites_and_saddles_in_r²SCAN+rVV10": {"lowest site": {"place": "a fourfold hollow", "nearest_neighbours_A": "4 Al at 2.70", "height_over_the_clean_slab's_outermost_atom_A": 1.55, "most_displaced_atom_of_the_slab": "Al, by 0.23 Å", "adatom's_Hirshfeld_moment_muB": 0.0, "change_in_the_work_function_eV": -0.71, "atoms_around_the_adatom_A": "Hf 0.00 0.00 0.00; Al 1.56 1.56 -1.56; Al 1.56 -1.55 -1.56; Al -1.56 1.56 -1.56; Al -1.56 -1.55 -1.56; Al 0.00 0.00 -3.37"}, "saddle of the hop": {"energy_over_the_lowest_site_eV": 0.805, "place": "a bridge", "nearest_neighbours_A": "2 Al at 2.53", "height_over_the_clean_slab's_outermost_atom_A": 1.35, "most_displaced_atom_of_the_slab": "Al, by 0.59 Å", "adatom's_Hirshfeld_moment_muB": 0.0, "change_in_the_work_function_eV": -0.56, "adatom's_rough_share_of_the_motion_along_the_path": 0.93, "atoms_around_the_adatom_A": "Hf 0.00 0.00 0.00; Al -1.90 0.00 -1.67; Al 1.91 0.00 -1.67; Al -1.38 -2.65 -1.17; Al -1.39 2.65 -1.17; Al 1.39 2.65 -1.17; Al 1.39 -2.65 -1.17; Al 0.00 1.39 -3.30; Al 0.00 -1.40 -3.30"}, "saddle of the exchange": {"energy_over_the_lowest_site_eV": 0.244, "nearest_neighbours_A": "2 Al at 2.64, 1 Al at 2.69, 1 Al at 2.78, 1 Al at 2.96", "height_over_the_clean_slab's_outermost_atom_A": 1.09, "most_displaced_atom_of_the_slab": "Al, by 1.07 Å, with its neighbours 2 Al at 2.53, 1 Al at 2.63, 1 Hf at 2.69 Å", "adatom's_Hirshfeld_moment_muB": 0.0, "change_in_the_work_function_eV": -0.51, "adatom's_rough_share_of_the_motion_along_the_path": 0.31, "atoms_around_the_adatom_A": "Hf 0.00 0.00 0.00; Al -1.22 2.05 -1.14; Al 2.05 -1.22 -1.13; Al -1.80 -1.81 -0.86; Al 1.82 1.82 -1.05; Al 0.34 0.34 -2.92; Al 0.31 -2.46 -2.99; Al -2.46 0.31 -2.99"}, "end of the exchange": {"energy_over_the_lowest_site_eV": -1.844, "nearest_neighbours_A": "1 Al at 2.82, 2 Al at 2.87, 1 Al at 2.88, 2 Al at 2.92, 2 Al at 2.95, 1 Al at 2.96", "height_over_the_clean_slab's_outermost_atom_A": 0.15, "most_displaced_atom_of_the_slab": "Al, by 2.78 Å, with its neighbours 1 Al at 2.62, 2 Al at 2.66, 1 Hf at 2.82 Å", "place": "in the place of the atom that it pushed out", "adatom's_Hirshfeld_moment_muB": 0.0, "change_in_the_work_function_eV": 0.0, "atoms_around_the_adatom_A": "Hf 0.00 0.00 0.00; Al -1.65 -1.65 1.59; Al 2.86 -0.14 -0.16; Al -0.14 2.86 -0.16; Al 1.30 1.30 -2.21; Al 1.29 -1.48 -2.16; Al -1.48 1.29 -2.16; Al -0.11 -2.94 -0.15; Al -2.94 -0.11 -0.15; Al -1.49 -1.49 -2.08; Al 2.63 2.63 -0.13; Al 2.67 -2.95 -0.16; Al -2.95 2.67 -0.16"}}, "clean_surface": {"work_function_eV": {"r²SCAN+rVV10": 4.42, "PBEsol": 4.35, "RPBE": 4.24}}, "free_atom": {"moment_muB": {"r²SCAN+rVV10": 2.0, "PBEsol": 2.0, "RPBE": 2.0}}, "run_times": ["r²SCAN+rVV10 relaxation of a bulk metal in the DFT code (1 atoms): 7 s on 8 vCPUs (AMD EPYC).", "r²SCAN+rVV10 relaxation of a clean slab (80 atoms): 103 s on 16 vCPUs (AMD EPYC).", "search for sites and paths on the learned potential PET-MAD-S v1.6.0 (81 atoms): 128 s on 8 vCPUs (Intel Xeon).", "r²SCAN+rVV10 single points that steer the search in the DFT code, 3 runs (81 atoms): 12 to 21 s each on one H100.", "search for sites and paths on the learned potential PET-MAD-S v1.6.0, corrected to the DFT points so far, 2 runs (81 atoms): 265 to 335 s each on 8 vCPUs (AMD EPYC).", "r²SCAN+rVV10 points that settle a minimum, and its search for lower states, in the DFT code, 2 runs (81 atoms): 27 to 40 s each on one H100.", "r²SCAN+rVV10 points that settle a saddle, and its search for lower states, in the DFT code, 2 runs (81 atoms): 33 to 35 s each on one H100.", "r²SCAN+rVV10 single point of a clean slab, with the search for lower states, in the DFT code (80 atoms): 111 s on 16 vCPUs (AMD EPYC).", "r²SCAN+rVV10 states of a free atom in the DFT code (1 atoms): 61 s on 8 vCPUs (AMD EPYC).", "r²SCAN+rVV10 single points for the adatom's vibrations in the DFT code, 2 runs (81 atoms): 17 to 19 s each on one H100.", "PBEsol relaxation of a bulk metal in the DFT code (1 atoms): 5 s on 8 vCPUs (AMD EPYC).", "PBEsol relaxation of a clean slab, 2 runs (80 atoms): 9 to 56 s each on 16 vCPUs (AMD EPYC).", "PBEsol single point of a clean slab, with the search for lower states, in the DFT code (80 atoms): 77 s on 16 vCPUs (AMD EPYC).", "PBEsol states of a free atom in the DFT code (1 atoms): 22 s on 8 vCPUs (AMD EPYC).", "PBEsol points that settle a minimum, and its search for lower states, in the DFT code (81 atoms): 26 s on one H100.", "PBEsol points that settle a saddle, and its search for lower states, in the DFT code, 2 runs (81 atoms): 24 to 29 s each on one H100.", "RPBE relaxation of a bulk metal in the DFT code (1 atoms): 6 s on 8 vCPUs (AMD EPYC).", "RPBE relaxation of a clean slab, 2 runs (80 atoms): 12 to 65 s each on 16 vCPUs (AMD EPYC).", "RPBE single point of a clean slab, with the search for lower states, in the DFT code (80 atoms): 87 s on 16 vCPUs (AMD EPYC).", "RPBE states of a free atom in the DFT code (1 atoms): 27 s on 8 vCPUs (AMD EPYC).", "RPBE points that settle a minimum, and its search for lower states, in the DFT code (81 atoms): 31 s on one H100.", "RPBE points that settle a saddle, and its search for lower states, in the DFT code, 2 runs (81 atoms): 31 to 39 s each on one H100."]}